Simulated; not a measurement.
{"film": "amorphous InGaZnO₄ of low density (5.24 g/cm³)", "defect": "an oxygen vacancy", "series": "Oxygen vacancies in amorphous InGaZnO₄ of low density (5.24 g/cm³), from site to site", "method": "Plane-wave PAW DFT in our DFT code, at the one k-point (¼, ¼, ¼) and at the film's own fixed lattice. r²SCAN found the structures, with the middle of a smooth cutoff at 330 eV in the searches and then at 540 eV. HSE06, DD-PBE0 and HISS are single points at those structures, at 510 eV. DD-PBE0 has 1/ε∞ = 0.307 of exact exchange, by the film's calculated ε∞, and HISS is a double range-separated hybrid. An even number of electrons was relaxed without spin, and then tested for a lower magnetic state in r²SCAN, but in the hybrids only at saddles with a narrow gap. \"HSE06, relaxed\" is no single point, but has each structure converged again in HSE06. At each charge DFT relaxed starting structures about the site, and for a full shell that stayed there a learned potential proposed more. The lowest form at the site was taken, which needn't be the lowest in the cell. Where hops were searched, it then settled, step by step, into any lower minimum that it reaches with its electrons kept, either over less than 0.2 eV or, if that minimum is no hop away, by a way no higher than its lowest hop. Values are for the settled form unless they say otherwise. A vacancy lies at that O site of the perfect film which is left over when all O are matched to those by the least movement, so it can move while trapped electrons stay on some of the same metals. An ionised one often settles at another site, and its main level then includes that move. Annealing, which wasn't done, would let an ionised one find lower sites and the glass close up further about it, and so raise its levels. A formation energy has the Fermi level at the conduction edge, counts O from ½O₂ and H from ½H₂ at rest, and has Kumagai and Oba's correction for a charge's images. A level (q/q′) is the Fermi level at which those charges tie. Levels are counted from the same method's conduction edge in the perfect cell, with its atoms at rest, so a negative one is in the gap and a positive one in the band. That edge is at Γ, from a 2×2×2 mesh. Electrons that spread over more than a quarter of the atoms are the band's, and give no value. Atoms' shares and charges, lengths and harmonic wavenumbers are r²SCAN's. A free energy adds the ideal gas and three modes for each atom that comes or goes, and no other change in the film's vibrations or edges. To see whether the glass itself had relaxed, each full shell's form was undone, with any missing O put back in the best of up to 25 holes. A form one hop away wasn't, and may include such a gain. It's the end of one of the lowest few hops, and others may end lower. In, Ga and Zn count as bonded to O within 2.65, 2.35 and 2.5 Å, and to H within 2.45, 2.2 and 2.25. A bond to O is broken or made if it passes that by 0.15 Å on both sides. Coordinates are in Å from the O, the vacant site, the H or the middle of two H.", "film's_making": "The film is modelled by 8 cubic, periodic and stoichiometric cells of 168 atoms, with no surface and no hydrogen of their own. A learned potential cooled each from a melt, at 10 K/ps from 1,900 to 700 K, in a swollen box that it then released, which left it less dense, with wider voids. r²SCAN relaxed the cells to zero pressure, though a cube keeps a shear stress of about 1 GPa, and aged them: it put a vacancy (neutral, and +2) or a proton at each O, or a hydride beside each metal atom, relaxed, undid that and relaxed again, and kept any form that was over 0.04 eV lower with no O–O or metal–metal bond. A wider search can still find lower ones. A sputtered or ALD film isn't made so, and its structure may differ.", "known_errors": "At 34 sites r²SCAN's search was repeated with twice the effort and another seed. Of their 60 forms, 49 kept their energy within 0.05 eV. Seven came out lower, by up to 0.4 eV (about 30% of r²SCAN's gap), and four higher, by up to 0.75. Forms in five compositions were relaxed again in cells eight times as large, in r²SCAN at the lower cutoff and with no new search. Some bare vacancies then gave their electrons to the band, and fell by 0.4 to 1.5 eV (30% of r²SCAN's gap or more), so the small cell can hold forms that a film wouldn't. They were all three neutral ones whose filled level lay within 0.3 eV of the conduction edge, three of 13 from there to 0.7, and seven of nine at +1 within 0.6, but none of 13 deeper forms. With electrons kept at the defect, 39 levels moved by 0.05 eV (root mean square; 4% of that gap), and 81 formation energies by 0.06, but 20 others, in which more than five atoms move over 0.5 Å, by 0.18 (15%). At the same structures, 16 r²SCAN levels differed in VASP by 0.04 eV, and 40 formation energies by 0.07 (root mean squares; 3 and 5% of the gap). From each method's conduction edge, 29 levels lay on average 0.57 eV higher in r²SCAN than in the RPA with G₀W₀'s edge, and 0.40 higher in HSE06 (19 and 14% of G₀W₀'s gap). DD-PBE0's and HISS's differed from the RPA's by 2 and 5% of it (root mean squares), though their gaps are 17% wider. Where the ionised vacancy barely stays at its site, how far it settles depends on the search. ", "lab_check": "We found no measured thermodynamic level or formation energy of this defect in an amorphous film, so those and their trends with composition are unchecked. In crystalline ZnO, each method makes the vacancy deep, with no stable +1 charge, as is observed. Its filled level's depth there was 32% (1.0 eV) less than its absorption peak's energy in HSE06, which misses our bar of 0.8 eV, and 9 to 11% less in DD-PBE0 and HISS. With no bar set, 53 neutral vacancies' filled levels in amorphous InGaZnO₄ were compared with the mean optical depths of states in two sorts of transistor, which were put down to vacancies only by comparison with DFT. On average HSE06's were 17 and 31% too shallow, DD-PBE0's 36 and 13% too deep, and HISS's within 15%. HSE06's gap of amorphous InGaZnO₄ is 21% under measured ones, and DD-PBE0's and HISS's are 8 to 9% over.", "cell": {"atoms": "In24 Ga24 Zn24 O96", "side_Å": 13.5, "film's_density_g/cm³": 5.24}, "site": "cell 4, site 95 (InGaZn), an O that was chosen at random, apart from its cell's others", "that_O_in_the_perfect_film": {"its_metals_(and_how_many_O_each_has)": "Ga at 1.87 Å (4 O), Zn at 1.91 Å (4 O), In at 2.11 Å (5 O)", "Bader_charge_e": -1.31, "electron's_potential_energy_over_the_mean_at_O_eV": 0.24, "atoms_within_3.5_Å_xyz": "O 0.00 0.00 0.00; Ga 0.46 1.62 0.82; Zn -1.80 -0.40 -0.50; In 1.78 -0.95 0.61; O 2.24 1.20 0.71; O -1.77 0.83 -2.02; O -0.23 2.99 -0.16; O -0.09 1.55 2.57; In -0.16 2.17 -2.08; O 1.08 -1.21 2.55; O -2.38 -2.29 -0.72; Ga -0.11 -0.14 3.40; O -3.33 -0.23 0.91"}, "cell's_gap_eV": {"r²SCAN": 1.56, "HSE06": 2.66, "DD-PBE0": 3.91, "HISS": 3.53, "HSE06, relaxed": 2.73}, "calculated_static_permittivity_in_the_correction": 10.0, "charges": [{"charge": "+2", "starting_structures": "26, of which 2 went to another place or bonding", "film's_change": {"furthest_move": "Ga by 0.89 Å", "move_over_0.5_Å": "1 Ga and 1 Zn", "bonds_made": "1 Ga–O"}, "atoms_within_3.5_Å_xyz": "In 2.02 -0.90 0.74; Zn -2.29 -0.35 -0.65; O -1.36 0.68 -1.89; O 2.02 1.25 0.65; O 0.83 -1.16 2.33; Ga 0.69 2.42 1.18; In 0.01 2.27 -2.04; O -0.17 1.66 2.58; O -0.26 3.13 -0.16; Ga -0.18 -0.06 3.36; O -2.40 -2.33 -0.70", "formation_energy_eV": {"r²SCAN": 4.03, "HSE06": 4.38, "DD-PBE0": 5.49, "HISS": 5.36, "HSE06, relaxed": 4.44}, "of_which_the_images'_correction_in_r²SCAN_eV": 0.59, "a_lower_form_one_hop_away": {"hop": "the vacancy moves", "barrier_in_r²SCAN_eV": 0.51, "formation_energy_eV": {"r²SCAN": 3.58, "HSE06": 3.94, "DD-PBE0": 5.1, "HISS": 4.98}}}, {"charge": "+1", "starting_structures": "4, of which 1 gave electrons to the conduction band", "trapped_electrons": {"of_the_highest_filled_level": "In with 4 O has 37% (and gains 0.51 e), Zn with 3 O has 6% (and gains 0.09 e)", "closest_of_those_metals": "In–Zn at 3.63 Å, against 3.79 in the perfect film"}, "film's_change": {"furthest_move": "Ga by 0.97 Å", "move_over_0.5_Å": "1 Ga and 1 Zn", "bonds_broken": "1 Zn–O", "bonds_made": "1 Ga–O"}, "trapped_electrons'_Kohn–Sham_level_eV": {"r²SCAN": -0.82, "HSE06": -1.35, "DD-PBE0": -2.42, "HISS": -1.84, "HSE06, relaxed": -1.37}, "formation_energy_eV": {"r²SCAN": 3.82, "HSE06": 3.98, "DD-PBE0": 4.62, "HISS": 4.72, "HSE06, relaxed": 4.02}, "of_which_the_images'_correction_in_r²SCAN_eV": 0.16}, {"charge": "0", "starting_structures": "34", "trapped_electrons": {"of_the_highest_filled_level": "In with 4 O has 24% (and gains 0.73 e), Zn with 2 O has 22% (and gains 0.45 e)", "closest_of_those_metals": "In–Zn at 2.60 Å, against 3.79 in the perfect film"}, "film's_change": {"furthest_move": "Zn by 1.07 Å", "move_over_0.5_Å": "2 Zn, 1 Ga and 1 In", "bonds_broken": "2 Zn–O", "bonds_made": "1 Ga–O"}, "atoms_within_3.5_Å_xyz": "Zn -0.99 -0.90 -1.00; In 1.31 -1.06 0.20; O 1.98 1.27 0.47; O -1.38 0.73 -1.94; O 1.02 -1.13 2.31; Ga 0.77 2.47 1.14; O -0.11 1.68 2.54; In 0.02 2.27 -2.05; O -0.25 3.16 -0.19; Ga -0.10 -0.08 3.27; O -2.32 -2.32 -0.72", "trapped_electrons'_Kohn–Sham_level_eV": {"r²SCAN": -0.97, "HSE06": -1.65, "DD-PBE0": -2.75, "HISS": -2.18, "HSE06, relaxed": -1.69}, "formation_energy_eV": {"r²SCAN": 3.32, "HSE06": 3.17, "DD-PBE0": 3.29, "HISS": 3.6, "HSE06, relaxed": 3.17}}], "level_(+2/0)_from_the_conduction_edge_eV": {"r²SCAN": -0.36, "HSE06": -0.6, "DD-PBE0": -1.1, "HISS": -0.88, "HSE06, relaxed": -0.63}, "that_level_with_the_lower_forms_one_hop_away_eV": {"r²SCAN": -0.13, "HSE06": -0.38, "DD-PBE0": -0.9, "HISS": -0.69}, "stable_charge_at_the_conduction_edge,_before_any_hop": {"r²SCAN": "0", "HSE06": "0", "DD-PBE0": "0", "HISS": "0", "HSE06, relaxed": "0"}, "those_methods_agree_on_it": true, "levels_with_every_charge_at_the_chosen_site_eV": {"(+2/+1)": {"r²SCAN": -0.21, "HSE06": -0.39, "DD-PBE0": -0.87, "HISS": -0.63, "HSE06, relaxed": -0.42}, "(+1/0)": {"r²SCAN": -0.5, "HSE06": -0.81, "DD-PBE0": -1.32, "HISS": -1.12, "HSE06, relaxed": -0.85}}, "correlation_energy_U_there,_the_second_electron's_level_less_the_first's_eV": {"r²SCAN": -0.3, "HSE06": -0.42, "DD-PBE0": -0.45, "HISS": -0.48, "HSE06, relaxed": -0.43}, "note_on_the_runs": "A run of rough relaxations has up to four, with the time of all and the steps of the longest.", "run_times": ["rough r²SCAN relaxations of a search, in our DFT code, 27 runs (167 to 168 atoms): 78 to 885 s each on 8 vCPUs (AMD EPYC, Intel Xeon).", "relaxations with a learned potential, and not DFT, 2 runs (167 atoms): 7 s each on one shared H100.", "r²SCAN relaxation and single point, in our DFT code, 3 runs (167 atoms): 277 to 527 s each on 8 vCPUs (AMD EPYC).", "single points in HSE06, DD-PBE0, HISS, with the search for lower states, in our DFT code, 3 runs (167 atoms): 49 to 145 s each on one H200.", "HSE06 relaxation and single point, in our DFT code, 3 runs (167 atoms): 21 to 58 s each on one H200.", "rough r²SCAN relaxations of a search, in our DFT code (167 atoms): 656 s on 4 vCPUs (Intel Xeon).", "the molecule O₂ in each method, in our DFT code (2 atoms): 46 s on one H200.", "r²SCAN force constants by finite differences, in our DFT code (168 atoms): 309 s on 8 vCPUs (AMD EPYC).", "rough r²SCAN relaxations of a search, in our DFT code (168 atoms): 11 s on one H200.", "r²SCAN relaxation and single point, in our DFT code (168 atoms): 18 s on one H200.", "single points in HSE06, DD-PBE0, HISS, with the search for lower states, in our DFT code (168 atoms): 43 s on one H100.", "HSE06 relaxation and single point, in our DFT code (168 atoms): 23 s on one H100.", "single points in r²SCAN, HSE06, DD-PBE0, HISS, with the search for lower states, in our DFT code (168 atoms): 125 s on one H200.", "single points in HSE06, with the search for lower states, in our DFT code (168 atoms): 43 s on one H100."]}